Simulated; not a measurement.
{"material": "Zr", "space_group": "P6_3/mmc (194)", "method": "Plane-wave PAW DFT in our DFT code, on a perfect, fully ordered crystal, which may really be disordered, or stable only at another pressure or temperature. The main method, r²SCAN, relaxed it at 0 K within its space group, and searched its primitive cell for a lower electronic or magnetic state. Its Fermi surface is in r²SCAN, PBEsol, LAK (the meta-GGA of Lebeda, Aschebrock and Kümmel), HSE06 and r²SCAN with spin–orbit coupling, all from that structure and any moments, with no further search. Spin–orbit coupling is left out unless it's named. The interpolated bands were cut into sheets at a row of energies, for a thermal mean at 295 K, and Chambers's formula was summed over the electrons' semiclassical orbits on them, without magnetic breakdown. Except in any section on phonons, the scattering isn't calculated. Every state is assumed to have either the same mean free path λ or the same relaxation time, whose size then cancels from the weak-field Hall coefficient. In r²SCAN with spin–orbit coupling the sheets are the program's coarser ones, since the run with the usual ones failed. The Hall tensors for assumed scattering in r²SCAN with spin–orbit coupling, at 295 K, and any bands' parts of them, come instead from further runs, in which our own code summed the weak-field limit of Chambers's formula over the sheets' triangles, with no orbits. Those sheets were cut at the usual accuracy, though in r²SCAN with spin–orbit coupling without the program's optional refinement.", "definitions": "The Hall tensor R is that of E = (R B) × J, and is negative for electrons. Its mean is a third of its trace. The Hall density is 1/|eR|, from that mean, and counts the carriers only for a single round pocket. ρλ is the resistivity times an equal path, and its mean is that of the mean conductivity. The Hall mobility is the size of the mean R over the mean resistivity, so in an anisotropic metal it mixes directions. It's left out where the anisotropy is extreme, or puts it above the mobility for every choice of axes. The ballistic conductance is per area of the named plane. x lies along a, y in the plane of a and b, and z at right angles to both.", "tests": "Our tests, as shares of a Hall tensor's largest component (or of 0.5e-10 m³/C, if that is more), for assumed scattering: in the main method, finer meshes and sheets moved about 4,000 metals' tensors at 0 K by a median 0.3%, about one in 100 by over 10%, and the worst by 56%. Our own sum over the triangles stands in for the orbits where the usual sheets failed, where ρλ differs over tenfold between directions, or where the tensors at 0 and 295 K lie very far apart. In PBEsol, VASP with BoltzTraP2 repeated 131 cells of up to 8 atoms within a median 2.5% for equal paths and 5% for equal times, though a tenth were over about 20% off, and the worst 73%. The finer settings moved the mean transverse magnetoresistance at 100 T nm by a median 0.3% of itself and up to 20%, where it's over 0.001%. HSE06's k-mesh is twice as coarse as the others', and neither it nor the phonons' meshes were tested.", "lab_check": "Our Hall coefficients missed their lab check, which was fixed beforehand for equal paths. In 16 nonmagnetic elements at room temperature, the main method's differed from the measured ones by a median 59%, and had the wrong sign in 5 of the 14 that aren't near zero. For equal times they differed by 41%, with one of those signs wrong and another value near zero, and with the phonons' own scattering by 24% (in 15), with none wrong. Most of the measurements were taken at second hand, and one doubtful one was left out.", "series": ["Elemental metals: Hall coefficients"], "doubts": ["Some of these results are doubtful; see the notes after them."], "with_the_phonons'_scattering": {"method": "The linearised Boltzmann equation was solved at 295 K, at each functional's own 0 K lattice and without spin–orbit coupling, with harmonic phonons and their couplings from density-functional perturbation theory. It leaves out thermal expansion, anharmonicity, defects and all other scattering. The mean free path is ρλ over the resistivity, averaged over three axes.", "by_method": {"r²SCAN": {"Hall_coefficient_1e-10_m3_C": {"field along a": -1.58, "field along c": 2.87, "mean": -0.095}, "resistivity_uohm_cm": {"along a": 42.8, "along c": 36.6, "mean": 40.5}, "mean_free_path_nm": 3.6, "cell_lengths_A": [3.245, 3.245, 5.154]}, "PBEsol": {"Hall_coefficient_1e-10_m3_C": {"field along a": -2.15, "field along c": 3.93, "mean": -0.123}, "resistivity_uohm_cm": {"along a": 51.7, "along c": 41.9, "mean": 48.0}, "mean_free_path_nm": 2.65, "cell_lengths_A": [3.185, 3.185, 5.117]}, "RPBE": {"Hall_coefficient_1e-10_m3_C": {"field along a": -1.71, "field along c": 3.48, "mean": 0.018}, "resistivity_uohm_cm": {"along a": 45.9, "along c": 39.1, "mean": 43.4}, "mean_free_path_nm": 3.28, "cell_lengths_A": [3.26, 3.26, 5.208]}}, "the_resistivity's_lab_check": "This method passed its lab check on elemental metals. At room temperature the main method differed from the measured phonon-limited resistivities of 7 nonmagnetic cubic metals by 8% on average (6 too low), and gave no value for one hexagonal one. In the one magnet, whose scattering by spins it leaves out, it was 55% too low. It differed from less certain values for Ru by 13% on average (all too low)."}, "Hall_coefficient_at_295_K_for_assumed_scattering_1e-10_m3_C": {"r²SCAN": {"equal_mean_free_paths": {"field along a": -2.91, "field along c": 0.925, "mean": -1.63}, "equal_relaxation_times": {"field along a": -1.72, "field along c": 2.89, "mean": -0.181}}, "PBEsol": {"equal_mean_free_paths": {"field along a": -3.66, "field along c": 1.65, "mean": -1.89}, "equal_relaxation_times": {"field along a": -1.96, "field along c": 3.56, "mean": -0.118}}, "LAK": {"equal_mean_free_paths": {"field along a": -2.61, "field along c": 0.581, "mean": -1.54}, "equal_relaxation_times": {"field along a": -1.82, "field along c": 2.11, "mean": -0.511}}, "HSE06": {"equal_mean_free_paths": {"field along a": -2.55, "field along c": 0.505, "mean": -1.53}, "equal_relaxation_times": {"field along a": -2.0, "field along c": 1.68, "mean": -0.776}}, "r²SCAN with spin–orbit coupling": {"equal_mean_free_paths": {"field along a": -2.9, "field along c": 1.04, "mean": -1.59}, "equal_relaxation_times": {"field along a": -1.78, "field along c": 3.01, "mean": -0.187}}}, "its_mean_for_equal_paths": {"sign": "All 5 methods with a value have it negative, though they share that assumption.", "range_across_methods_1e-10_m3_C": 0.36, "as_percent_of_their_mean_size": 22.0}, "from_that_mean": {"r²SCAN": {"sign": "as of electrons", "Hall_density_1e22_per_cm3": 3.83, "Hall_density_per_atom": 0.899, "Hall_mobility_for_each_nm_of_path_cm2_V_s": 1.14}, "PBEsol": {"sign": "as of electrons", "Hall_density_1e22_per_cm3": 3.3, "Hall_density_per_atom": 0.776, "Hall_mobility_for_each_nm_of_path_cm2_V_s": 1.4}, "LAK": {"sign": "as of electrons", "Hall_density_1e22_per_cm3": 4.04, "Hall_density_per_atom": 0.949, "Hall_mobility_for_each_nm_of_path_cm2_V_s": 1.03}, "HSE06": {"sign": "as of electrons", "Hall_density_1e22_per_cm3": 4.08, "Hall_density_per_atom": 0.959, "Hall_mobility_for_each_nm_of_path_cm2_V_s": 0.999}, "r²SCAN with spin–orbit coupling": {"sign": "as of electrons", "Hall_density_1e22_per_cm3": 3.94, "Hall_density_per_atom": 0.925, "Hall_mobility_for_each_nm_of_path_cm2_V_s": 1.09}}, "by_band_in_r²SCAN_for_equal_paths": {"about": "The bands near the Fermi level, upwards in energy, but for those with next to no part. Two that a screw axis sticks together on a face of the zone count as one.", "bands": [{"percent_of_the_conductivity": 41.3, "part_of_the_mean_Hall_coefficient_1e-10_m3_C": 2.42}, {"percent_of_the_conductivity": 58.7, "part_of_the_mean_Hall_coefficient_1e-10_m3_C": -4.05}]}, "magnetoresistance": {"about": "The rise of the resistivity in a field, in % and to no finer than 0.001, for equal paths. It depends only on the field times the path. A mean is over fields and currents along x, y and z. These values have no lab check.", "transverse_mean": {"r²SCAN": {"100 T nm": 0.68, "1000 T nm": 26.0}, "PBEsol": {"100 T nm": 1.0, "1000 T nm": 31.0}, "LAK": {"100 T nm": 0.44, "1000 T nm": 23.0}, "HSE06": {"100 T nm": 0.37, "1000 T nm": 22.0}, "r²SCAN with spin–orbit coupling": {"100 T nm": 1.1, "1000 T nm": 30.0}}, "longitudinal_mean": {"r²SCAN": {"100 T nm": 0.26, "1000 T nm": 6.2}, "PBEsol": {"100 T nm": 0.41, "1000 T nm": 9.4}, "LAK": {"100 T nm": 0.14, "1000 T nm": 3.9}, "HSE06": {"100 T nm": 0.1, "1000 T nm": 2.8}, "r²SCAN with spin–orbit coupling": {"100 T nm": 0.21, "1000 T nm": 5.4}}, "in_r²SCAN_at_100_T_nm": {"field along x": {"current along x": 0.33, "current along y": 0.86, "current along z": 0.7}, "field along y": {"current along x": 0.86, "current along y": 0.33, "current along z": 0.7}, "field along z": {"current along x": 0.48, "current along y": 0.48, "current along z": 0.13}}}, "Fermi_surface": {"r²SCAN": {"rho_lambda_1e-16_ohm_m2": {"along a": 16.4, "along c": 11.5, "mean": 14.4}, "mean_speed_1e5_m_s": 4.85, "ballistic_conductance_1e15_S_m2": {"(0001)": 0.598, "(10-10)": 0.473, "(11-20)": 0.488, "(10-11)": 0.51}}, "PBEsol": {"rho_lambda_1e-16_ohm_m2": {"along a": 15.5, "along c": 10.7, "mean": 13.5}, "mean_speed_1e5_m_s": 4.38, "ballistic_conductance_1e15_S_m2": {"(0001)": 0.644, "(10-10)": 0.505, "(11-20)": 0.517, "(10-11)": 0.543}}, "LAK": {"rho_lambda_1e-16_ohm_m2": {"along a": 16.6, "along c": 12.5, "mean": 15.0}, "mean_speed_1e5_m_s": 5.09, "ballistic_conductance_1e15_S_m2": {"(0001)": 0.559, "(10-10)": 0.461, "(11-20)": 0.476, "(10-11)": 0.493}}, "HSE06": {"rho_lambda_1e-16_ohm_m2": {"along a": 16.6, "along c": 13.2, "mean": 15.3}, "mean_speed_1e5_m_s": 5.81, "ballistic_conductance_1e15_S_m2": {"(0001)": 0.533, "(10-10)": 0.461, "(11-20)": 0.472, "(10-11)": 0.483}}, "r²SCAN with spin–orbit coupling": {"rho_lambda_1e-16_ohm_m2": {"along a": 16.5, "along c": 11.7, "mean": 14.5}, "mean_speed_1e5_m_s": 4.8, "ballistic_conductance_1e15_S_m2": {"(0001)": 0.587, "(10-10)": 0.468, "(11-20)": 0.483, "(10-11)": 0.507}}}, "at_0_K": {"Hall_coefficient_1e-10_m3_C": {"r²SCAN": {"equal_mean_free_paths": {"field along a": -2.77, "field along c": 0.724, "mean": -1.61}, "equal_relaxation_times": {"field along a": -1.67, "field along c": 2.9, "mean": -0.146}}}, "largest_change_of_a_component_with_finer_meshes_and_sheets_in_r²SCAN": {"equal_mean_free_paths": {"1e-10_m3_C": 0.005, "percent_of_the_largest_component": 0.2}, "equal_relaxation_times": {"1e-10_m3_C": 0.006, "percent_of_the_largest_component": 0.2}}}, "copper_calculated_likewise": {"Hall_coefficient_at_295_K_1e-10_m3_C": {"with_the_phonons'_scattering": {"r²SCAN": -0.399, "PBEsol": -0.389, "RPBE": -0.477}, "equal_mean_free_paths": {"r²SCAN": -0.357, "PBEsol": -0.358, "LAK": -0.35, "HSE06": -0.375}, "equal_relaxation_times": {"r²SCAN": -0.452, "PBEsol": -0.453, "LAK": -0.444, "HSE06": -0.472}}, "transverse_magnetoresistance_at_100_T_nm_percent": {"r²SCAN": 0.027, "PBEsol": 0.027, "LAK": 0.027, "HSE06": 0.028}}, "structure_in_r²SCAN": {"conventional_cell": {"lengths_A": [3.2451, 3.2451, 5.1538], "angles_deg": [90.0, 90.0, 120.0]}, "primitive_vectors_A": [[3.2451, 0.0, 0.0], [-1.6226, 2.8104, 0.0], [0.0, 0.0, 5.1538]], "fractional_sites": [["Zr", 0.3333, 0.6667, 0.25], ["Zr", 0.6667, 0.3333, 0.75]]}, "notes_on_the_results": {"doubts": ["In HSE06 the program warned of a possible lower state, with a gap or unpaired spins, though true metals can get that warning too. None was searched for."]}, "run_times": ["r²SCAN relaxation of the crystal, with a search for lower electronic states, in our DFT code (2 atoms): 18 s on 32 vCPUs (AMD EPYC).", "r²SCAN Fermi sheets at 295 K, with their orbits in a magnetic field, in our DFT code (2 atoms): 212 s on 16 vCPUs (AMD EPYC 9755).", "r²SCAN Fermi sheets at 0 K, with their orbits in a magnetic field, in our DFT code, 2 runs (2 atoms): 10 to 43 s each on 16 vCPUs (Intel Xeon).", "PBEsol Fermi sheets at 295 K, with their orbits in a magnetic field, in our DFT code (2 atoms): 57 s on 16 vCPUs (AMD EPYC).", "LAK Fermi sheets at 295 K, with their orbits in a magnetic field, in our DFT code (2 atoms): 22 s on 16 vCPUs (AMD EPYC).", "HSE06 Fermi sheets at 295 K, with their orbits in a magnetic field, in our DFT code (2 atoms): 70 s on 16 vCPUs (Intel Xeon).", "Fermi sheets and their orbits in our DFT code, with no result as it ran out of memory: 161 s on 16 vCPUs (AMD EPYC).", "r²SCAN with spin–orbit coupling Fermi sheets at 295 K, with their orbits in a magnetic field, in our DFT code (2 atoms): 29 s on 16 vCPUs (AMD EPYC).", "r²SCAN phonons and their Hall coefficient, in our DFT code (2 atoms): 802 s on 32 vCPUs (Intel Xeon).", "PBEsol relaxation of the crystal, with a search for lower electronic states, in our DFT code (2 atoms): 24 s on 32 vCPUs (Intel Xeon).", "PBEsol phonons and their Hall coefficient, in our DFT code (2 atoms): 239 s on 32 vCPUs (AMD EPYC 9755).", "RPBE relaxation of the crystal, with a search for lower electronic states, in our DFT code (2 atoms): 23 s on 32 vCPUs (Intel Xeon).", "RPBE phonons and their Hall coefficient, in our DFT code (2 atoms): 128 s on 32 vCPUs (Intel Xeon).", "r²SCAN with spin–orbit coupling Fermi sheets at 295 K, for the sum over their triangles, in our DFT code (2 atoms): 20 s on 16 vCPUs (AMD EPYC)."]}